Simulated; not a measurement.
{"formula": "Hf2Pt2InBi", "space_group": "I-42d", "property": "Bader charges", "method": {"name": "r²SCAN, with Bader's analysis of the density", "program": "our DFT code", "known_error": "In our tests on over 100 crystals, our DFT code's and VASP's mean charges of an element differed by 0.01 e in the median, and by about 0.3 e at most, in perchlorates, where our DFT code's match a calculation with all the electrons."}, "notes": ["A Bader charge is not an oxidation state: in a salt it's usually smaller, and in an alloy it also counts how the atoms share the space.", "Our own script averages the atoms' charges, and gives any maximum of the density on a bond between two like atoms of a non-metal or metalloid to those atoms.", "The values leave out spin–orbit coupling.", "The remaining notes are on the crystal's structure and ground state.", "In an intermetallic compound, boride, carbide or silicide of a transition metal, the gap in r²SCAN can be too wide as well as too narrow.", "With spin–orbit coupling a gap in r²SCAN is usually too narrow, so it needn't be nearer the real one than the gap without."], "structure": {"cell": {"a": 6.408, "c": 12.845}, "sites": [["Hf", "8c", 0, 0, 0.2445], ["Pt", "8d", 0.2455, 0.25, 0.125], ["In", "4a", 0, 0, 0], ["Bi", "4b", 0, 0, 0.5]], "relaxed_in": "r²SCAN", "starting_structure": "a calculated one from the Open Quantum Materials Database"}, "values": {"mean_charges_e": {"Hf": 1.78, "Pt": -1.9, "In": 0.29, "Bi": -0.05}, "mean_basin_volumes_Å3": {"Hf": 15.3, "Pt": 27.1, "In": 20.8, "Bi": 26.3}}, "ground_state": {"method": "r²SCAN", "program": "our DFT code", "energy_above_hull_meV_per_atom": 0, "magnetic_order": "none"}, "run_times": {"this_property": ["Our DFT code, r²SCAN single point with Bader charges (12 atoms, 147 k-points): 39 s on 4 vCPUs (AMD EPYC)."]}}